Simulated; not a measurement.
{"formula": "RbTmBr4", "space_group": "C2/c", "property": "relaxed structure and formation energy", "method": {"name": "r²SCAN+rVV10", "program": "our DFT code"}, "notes": ["A learned potential took the relaxation's first steps, and DFT finished it. No distortion of lower symmetry was looked for, except any that an order of spins or orbitals brings, so the crystal may be unstable against one.", "The hull is built from a list of measured and predicted phases of these elements, in the same method. Most of those were relaxed by a learned potential and then loosely by DFT, which in a few left the potential's cell as it was.", "A label such as Br1 counts that element's sites, in the structure's order.", "Our list of phases has no other structure of this formula, so none was compared.", "Tm is calculated as trivalent, with its 4f electrons held in the core, so their moment and levels are left out. Its PAW file is pslibrary's, regenerated with an added f projector that was set by agreement with VASP.", "Holding 4f in the core leaves false steps in formation energy from one lanthanide to the next. The energy above the hull mostly cancels these steps. A frozen 4f shell overstates the lanthanides' contraction. In our r²SCAN tests against measured cells, insulators' volumes were typically 2% too large with Pr or Nd and 1 to 2% too small with Dy to Tm, against 0.5% too large with Y, La or Lu. Tm's empty 4f level may really lie below the conduction band, and narrow the gap.", "The gap in r²SCAN+rVV10 is usually too narrow, unless a real 4f level lies inside it."], "caution": "Some of these results are doubtful; see the notes after them.", "structure": {"cell": {"a": 10.546, "b": 15.049, "c": 7.077, "beta": 112.87}, "sites": [["Rb", "4e", 0, 0.2742, 0.25], ["Tm", "4e", 0, 0.9275, 0.25], ["Br", "8f", 0.1545, 0.0643, 0.1702], ["Br", "8f", 0.1764, 0.1935, 0.72]], "relaxed_in": "r²SCAN+rVV10", "before_relaxation": {"source": "a calculated one from the Alexandria database", "space_group": "C2/c", "cell": {"a": 10.09, "b": 16.891, "c": 7.291, "beta": 105.75}, "sites": [["Rb", "4e", 0, 0.2429, 0.25], ["Tm", "4e", 0, 0.9351, 0.25], ["Br", "8f", 0.1545, 0.0568, 0.1334], ["Br", "8f", 0.1784, 0.1753, 0.6941]]}}, "values": {"formation_energy_eV_per_atom": -2.062, "energy_above_hull_meV_per_atom": 48, "band_gap_eV": 4.64, "gap_is_direct": false, "least_direct_gap_eV": 4.7, "density_g_per_cm3": 3.68, "volume_Å3_per_atom": 43.12, "magnetic_order_without_4f_moments": "none", "dimensions_of_bonding": 3, "is_polar": false, "nearest_neighbours_Å": {"Tm–Br": 2.67, "Rb–Br": 3.35}, "neighbours": {"Rb": "6 Br (2 at 3.35, 2 at 3.37 and 2 at 3.70 Å)", "Tm": "6 Br (2 at 2.67, 2 at 2.78 and 2 at 2.82 Å) [TmBr₆ octahedron, angles 84 to 95°]", "Br1": "2 Tm at 2.78 and 2.82 Å (96° apart) and 1 Rb at 3.70 Å", "Br2": "1 Tm at 2.67 Å and 2 Rb at 3.35 and 3.37 Å"}, "lowest_mixture_of_other_formulas": [{"formula": "Rb2TmBr5", "space_group": "Pnma", "share_of_atoms": 0.667, "formation_energy_eV_per_atom": -2.103, "structure_is_by_analogy": true}, {"formula": "TmBr3", "space_group": "C2/m", "share_of_atoms": 0.333, "formation_energy_eV_per_atom": -2.126, "structure_is_by_analogy": true}], "energy_above_that_mixture_meV_per_atom": 48}, "notes_on_the_results": {"notes": ["The crystal's relaxation moved far from the starting structure.", "Through its 6 Br, Tm shares edges with 2 Tm. That count leaves out Rb.", "The formation energy is relative to bcc Rb, hcp Tm (taken without spin, though weak 5d moments would lower that metal by about 25 meV per atom in r²SCAN with 4f frozen) and solid Br₂.", "No moments survive from a start with parallel spins.", "The band gap is indirect, from a point near k = (0.48, 0, −0.24) to a point near k = (0.79, 0, −0.55). At their nearest, the two edges' k-points lie 0.29 Å⁻¹ apart. The least direct gap lies at a point near k = (0.01, 1, −0.43). Here k is in the reciprocal axes of the conventional cell."], "on_the_method": {"known_error": "On compounds with a large volume per atom in our tests, it missed measured formation enthalpies by 0.06 eV per atom and volumes by 1.7% on average. Its competing phases and elements may have used any of our builds. Put on one zero, their energies agreed within 0.13 meV per atom in nine of ten, but about one magnetic run in fifty ended in another state."}}, "run_times": {"relaxation_and_ground_state": ["The learned potential PET-OMat, first guess at the structure, which DFT may not use (12 atoms): 12 s on 4 vCPUs (Intel Xeon).", "Our DFT code, r²SCAN+rVV10 single point (12 atoms, 24 k-points, spin-polarised): 6 s on 16 vCPUs (Intel Xeon).", "Our DFT code, r²SCAN+rVV10 relaxation, 3 runs (12 atoms): from 7 s (24 k-points, 2 steps) to 13 s (24 k-points, 8 steps) on 16 vCPUs (Intel Xeon), summing to 32 s.", "Our DFT code, r²SCAN+rVV10 single point with band energies, 3 runs (12 atoms, 24 k-points): from 11 s (bands at 33 k-points) to 18 s (bands at 56 k-points) on 16 vCPUs (Intel Xeon), summing to 43 s.", "Together these used 22 vCPU-minutes."]}}